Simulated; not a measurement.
{"formula": "Ca2La2Rh3", "space_group": "R-3m", "property": "electric field gradients and quadrupole couplings", "method": {"name": "r²SCAN", "program": "dft", "known_error": "In our tests on 74 crystals, 83 quadrupole couplings of various elements lay typically 10% from the measured ones, and within 25% four times in five, though small ones can be far off."}, "notes": ["The gradients are for atoms at rest. Vzz is the tensor's principal value of largest size. A coupling is the size of eQVzz/h, for the isotope's tabulated quadrupole moment Q (Stone, IAEA, INDC(NDS)-0833, 2021). A site's number counts its element's sites in the structure's order."], "caution": "Some of these results are doubtful; see the notes after them.", "structure": {"cell": {"a": 4.915, "c": 24.429}, "sites": [["Ca", "6c", 0, 0, 0.1281], ["La", "6c", 0, 0, 0.3796], ["Rh", "3a", 0, 0, 0], ["Rh", "6c", 0, 0, 0.2568]], "relaxed_in": "r²SCAN", "starting_structure": "a calculated one from the Alexandria database"}, "values": {"sites": {"Ca": {"Vzz_1e21_V_per_m2": -2.19, "asymmetry": 0.0, "isotope": "43Ca", "quadrupole_coupling_size_MHz": 2.16, "highest_NQR_line_MHz": 0.464}, "La": {"Vzz_1e21_V_per_m2": 4.6, "asymmetry": 0.0, "Vzz_axis": "along c (towards a neighbouring Rh)", "isotope": "139La", "quadrupole_coupling_size_MHz": 22.9, "highest_NQR_line_MHz": 4.91}, "Rh1": {"Vzz_1e21_V_per_m2": -4.62, "asymmetry": 0.0}, "Rh2": {"Vzz_1e21_V_per_m2": -2.23, "asymmetry": 0.0}}}, "ground_state": {"method": "r²SCAN", "program": "dft", "energy_above_hull_meV_per_atom": 62, "magnetic_order": "none"}, "notes_on_the_results": {"notes": ["At Ca, Rh1 and Rh2, a coarser mesh of k-points may change the gradient by up to a quarter, or by 0.04 × 10²¹ V/m² where it is small."]}, "run_times": {"this_property": ["r²SCAN single point with electric field gradients (7 atoms, 2,704 k-points): 18 s on 16 vCPUs (AMD EPYC).", "r²SCAN single point with electric field gradients (7 atoms, 1,323 k-points): 19 s on 4 vCPUs (AMD EPYC).", "Together these used 6.1 vCPU-minutes."]}}